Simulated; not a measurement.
{"formula": "Cs4TcSiS6", "space_group": "P1", "property": "band gap", "method": {"name": "HSE06, without phonons or spin–orbit coupling", "program": "dft", "known_error": "In our one test on a magnet of a 4d or 5d metal HSE06's gap was about 2 eV wider than the measured one, and in 44 magnetic insulators of 3d metals it missed by 0.7 eV on average."}, "notes": ["Whether the gap is direct is judged in the zone of the magnetic cell, which is twice as large as the crystal's primitive cell and folds its bands.", "An atomic sphere holds only a third to three quarters of a 4d or 5d ion's spin.", "The remaining notes are on the crystal's structure and ground state.", "r²SCAN+rVV10 can choose the wrong magnetic order, or give one to a crystal that really has none."], "values": {"band_gap_eV": 1.99, "gap_type": "direct", "least_direct_gap_eV": 1.99, "sizes_of_the_largest_moments_within_atomic_spheres_μB": {"Tc": 0.57}}, "structure": {"cell": {"a": 7.097, "b": 7.634, "c": 9.098, "alpha": 71.04, "beta": 67, "gamma": 62.13}, "sites": [["Cs", "1a", 0, 0, 0], ["Cs", "1a", 0.1611, 0.3775, 0.2986], ["Cs", "1a", 0.3733, 0.7769, 0.4746], ["Cs", "1a", 0.773, 0.6222, 0.8316], ["Tc", "1a", 0.6932, 0.1469, 0.4655], ["Si", "1a", 0.4567, 0.2471, 0.8387], ["S", "1a", 0.2873, 0.5419, 0.8834], ["S", "1a", 0.354, 0.2012, 0.6579], ["S", "1a", 0.4666, 0.0229, 0.044], ["S", "1a", 0.6852, 0.3788, 0.2492], ["S", "1a", 0.7867, 0.1996, 0.6576], ["S", "1a", 0.8705, 0.8391, 0.4178]], "relaxed_in": "r²SCAN+rVV10", "starting_structure": "a calculated one from the Open Quantum Materials Database"}, "ground_state": {"method": "r²SCAN+rVV10", "program": "dft", "energy_above_hull_meV_per_atom": 61, "band_gap_eV": 1.12, "magnetic_order": "antiferromagnetic"}, "notes_on_the_results": {"notes": ["The remaining notes are on the crystal's structure and ground state.", "The crystal's structure is within 0.1 Å of space group Cm.", "The spins lie 7.1 Å or more apart and hardly couple, so they would be paramagnetic at all but the lowest temperatures."]}, "run_times": {"this_property": ["HSE06 single point with band energies (24 atoms, 12 k-points, bands at 8 k-points, spin-polarised): 58 s on 32 vCPUs (AMD EPYC)."]}}